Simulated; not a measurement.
{"formula": "C6H12MnN8O4", "space_group": "P-1", "property": "orbital make-up of the electronic states", "method": {"name": "r²SCAN+rVV10, with Löwdin's projections of the states", "program": "our DFT code", "known_error": "In our tests on 61 crystals, our DFT code and VASP agreed within 0.05 eV on a centre and 1 point on a share nine times in ten, but another choice of orbitals often changes a share by 10 to 60% of itself, and typically moves a centre by 0.1 eV, or by 0.3 for an early metal's d and 0.7 for a metal's p."}, "notes": ["Our DFT code projects the states on free atoms' orbitals, made orthogonal by Löwdin's method, and our own script averages over energy, so counts and shares are approximate.", "A shell's centre is the mean energy of the middle 80% of its filled states, over all its element's atoms, and its marks are the means around their 10% and 90% points. Its count includes its share of the bonds, so a formally empty shell has one too.", "What a shell has below the lowest energy that is counted, as in the 2s bands of N, O and F, is left out, so its count can be short.", "Energies are from the valence-band top, and states are counted down to −12 eV. A shell may have gaps between its marks, so its centre is a mean and needn't be a level. Weight in a distant band can pull a mark far out, and the centre too.", "The shares of the highest filled and the lowest empty state are means over any states that are degenerate with them. Those within 0.3 eV can differ, since a flatter band nearby can outweigh that state.", "The rest of the states lies in shells that aren't named, such as most elements' outer s, or in no orbital, as between the atoms. Most metals' empty p shells aren't projected on, so their neighbours' counts and shares take in part of that weight.", "The remaining notes are on the crystal's structure and ground state.", "r²SCAN makes azides too stable beside N₂. So an azide can seem stable though the real one would release energy by giving off N₂.", "Without a U, the gap in r²SCAN+rVV10 of a compound with moments on an open d shell can be several times too narrow.", "r²SCAN+rVV10 can choose the wrong magnetic order, or give one to a crystal that really has none."], "caution": "The crystal's structure or ground state is in some doubt; see the notes after the results.", "values": {"filled_shells": {"Mn 3d": {"electrons_per_atom": 5.2, "centre_eV": -2.1, "lower_mark_eV": -5.3, "upper_mark_eV": -0.2}, "C 2p": {"electrons_per_atom": 2.6, "centre_eV": -6.34, "lower_mark_eV": -9.8, "upper_mark_eV": -3.0}, "O 2p": {"electrons_per_atom": 4.8, "centre_eV": -5.32, "lower_mark_eV": -9.6, "upper_mark_eV": -2.4}, "N 2p": {"electrons_per_atom": 3.0, "centre_eV": -5.98, "lower_mark_eV": -9.1, "upper_mark_eV": -1.6}, "H 1s": {"electrons_per_atom": 0.5, "centre_eV": -7.09, "lower_mark_eV": -9.8, "upper_mark_eV": -4.9}}, "shares_within_0.3_eV_of_the_valence_band_top_percent": {"Mn 3d": 50, "N 2p": 27, "O 2p": 12, "C 2p": 6, "H 1s": 1, "the rest": 5}, "shares_within_0.3_eV_of_the_conduction_band_bottom_percent": {"N 2p": 41, "C 2p": 32, "O 2p": 18, "Mn 3d": 3, "H 1s": 2, "the rest": 4}, "shares_of_the_highest_filled_state_percent": {"Mn 3d": 45, "N 2p": 36, "O 2p": 10, "C 2p": 5, "the rest": 4}, "shares_of_the_lowest_empty_state_percent": {"N 2p": 41, "C 2p": 34, "O 2p": 16, "Mn 3d": 2, "H 1s": 1, "the rest": 4}}, "structure": {"cell": {"a": 5.418, "b": 8.188, "c": 7.5, "alpha": 62.84, "beta": 88.95, "gamma": 87.11}, "sites": [["Mn", "1a", 0, 0, 0], ["C", "2i", 0.1612, 0.5067, 0.3516], ["C", "2i", 0.212, 0.3966, 0.5508], ["C", "2i", 0.3227, 0.5142, 0.1875], ["O", "2i", 0.1075, 0.2774, 0.8844], ["O", "2i", 0.2807, 0.9152, 0.2263], ["N", "2i", 0.0543, 0.388, 0.697], ["N", "2i", 0.1647, 0.7962, 0.6227], ["N", "2i", 0.2099, 0.8784, 0.7086], ["N", "2i", 0.2562, 0.9608, 0.7983], ["H", "2i", 0.3828, 0.6537, 0.0966], ["H", "2i", 0.2322, 0.8823, 0.3655], ["H", "2i", 0.2205, 0.4749, 0.0896], ["H", "2i", 0.3778, 0.3088, 0.602], ["H", "2i", 0.4413, -0.0262, 0.2049], ["H", "2i", 0.4841, 0.421, 0.2489]], "relaxed_in": "r²SCAN+rVV10", "starting_structure": "a measured one from the Crystallography Open Database"}, "ground_state": {"method": "r²SCAN+rVV10", "program": "our DFT code", "energy_above_hull_meV_per_atom": 356, "magnetic_order": "antiferromagnetic"}, "notes_on_the_results": {"notes": ["The remaining notes are on the crystal's structure and ground state.", "The crystal's relaxation moved far from the starting structure.", "Its volume ends 5% smaller than in the measured structure from which it began. The calculation leaves out thermal and zero-point expansion."]}, "run_times": {"this_property": ["Our DFT code, r²SCAN+rVV10 single point with density of states (62 atoms, 45 k-points, 350-point k-mesh for the density of states, spin-polarised): 4.9 min on 16 vCPUs (AMD EPYC)."]}}